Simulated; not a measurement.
{"formula": "C8H13NO2", "space_group": "P2_1", "property": "band gap", "method": {"name": "HSE06, without phonons or spin–orbit coupling, but for the values that name the coupling", "program": "dft", "known_error": "In our tests on crystals of molecules or rare-gas atoms, HSE06's gap was 2 to 4.6 eV narrower than our G₀W₀'s and 3.8 narrower than one measured band gap, though 0.3 above one edge of absorption."}, "notes": ["Coordinates of k are in the reciprocal axes of the conventional cell."], "structure": {"cell": {"a": 4.893, "b": 7.696, "c": 10.579, "beta": 97.34}, "sites": [["C", "2a", 0.0266, 0, 0.0043], ["C", "2a", 0.0744, 0.0476, 0.145], ["C", "2a", 0.1273, 0.2787, 0.4369], ["C", "2a", 0.2465, 0.4184, 0.3603], ["C", "2a", 0.373, 0.0194, 0.2042], ["C", "2a", 0.4311, 0.828, 0.2342], ["C", "2a", 0.4451, 0.1311, 0.3242], ["C", "2a", 0.4556, 0.3243, 0.2928], ["H", "2a", 0.0581, 0.4689, 0.8019], ["H", "2a", 0.0119, 0.1825, 0.1572], ["H", "2a", 0.1066, 0.8709, -0.0123], ["H", "2a", 0.0837, 0.4745, 0.2916], ["H", "2a", 0.1926, 0.5006, 0.0326], ["H", "2a", 0.1322, 0.091, 0.9476], ["H", "2a", 0.1761, 0.0114, 0.4507], ["H", "2a", 0.2966, 0.7816, 0.3018], ["H", "2a", 0.336, 0.526, 0.4189], ["H", "2a", 0.3503, 0.593, 0.6293], ["H", "2a", 0.3556, 0.3058, 0.7241], ["H", "2a", 0.3928, 0.7479, 0.1486], ["H", "2a", 0.4897, 0.5658, 0.8628], ["O", "2a", 0.052, 0.7994, 0.4919], ["O", "2a", 0.3934, 0.8868, 0.7768], ["N", "2a", 0.2437, 0.1255, 0.4144]], "relaxed_in": "r²SCAN+rVV10", "starting_structure": "a measured one from the Crystallography Open Database"}, "values": {"band_gap_eV": 5.15, "gap_type": "indirect", "valence_top_at": "Γ", "conduction_bottom_at": "zone-boundary point k = (0.5, 0, 0)", "least_direct_gap_eV": 5.27, "least_direct_gap_at": "zone-boundary point k = (0.5, 0, 0)", "band_gap_with_spin_orbit_eV": 5.15}, "ground_state": {"method": "r²SCAN+rVV10", "program": "dft", "energy_above_hull_meV_per_atom": 119, "band_gap_eV": 3.79, "magnetic_order": "none"}, "notes_on_the_results": {"notes": ["Spin–orbit coupling doesn't change the gap in r²SCAN on this structure, and so is taken not to change HSE06's.", "The remaining notes are on the crystal's structure and ground state.", "Its volume ends 8% smaller than in the measured structure from which it began. The calculation leaves out thermal and zero-point expansion."]}, "run_times": {"this_property": ["HSE06 single point with band energies (48 atoms, 16 k-points, bands at 4 k-points): 28 s on 16 vCPUs (AMD EPYC).", "r²SCAN single point, 2 runs (48 atoms): 12 s (30 k-points) and 17 s (96 k-points) on 16 vCPUs.", "r²SCAN single point with band energies, 2 runs (48 atoms, 30 k-points): 8 s (bands at 10 k-points) and 20 s (bands at 71 k-points) on 16 vCPUs (AMD EPYC).", "r²SCAN+SOC single point with band energies (48 atoms, 30 k-points, with a search for the band edges over many further k-points): 73 s on 16 vCPUs (AMD EPYC).", "Together these used 42 vCPU-minutes.", "Of these, the runs added for a study of the band edges with spin–orbit coupling (methods run: r²SCAN, r²SCAN+SOC) used 35 vCPU-minutes.", "A calculation may also rest on runs that weren't added for it."]}}